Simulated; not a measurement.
{"formula": "NiSe2O5", "space_group": "C2/c", "property": "orbital make-up of the electronic states", "method": {"name": "r²SCAN+U (U = 2.4 eV on Ni), with Löwdin's projections of the states", "program": "our DFT code", "known_error": "In our tests on eleven compounds of Cr to Ni, VASP's U, which acts on other orbitals than our DFT code's, gave the d states 1 to 9 points more of the valence edge, in one made the lowest empty state another band's, and moved the d states' centre up by up to 0.4 eV and the anion's p down by up to 0.6 in the five where those were compared, while another choice of orbitals often changes a share by 10 to 60% of itself."}, "notes": ["Our DFT code projects the states on free atoms' orbitals, made orthogonal by Löwdin's method, and our own script averages over energy, so counts and shares are approximate.", "A shell's centre is the mean energy of the middle 80% of its filled states, over all its element's atoms, and its marks are the means around their 10% and 90% points. Its count includes its share of the bonds, so a formally empty shell has one too.", "What a shell has below the lowest energy that is counted, as in the 2s bands of N, O and F, is left out, so its count can be short.", "Energies are from the valence-band top, and states are counted down to −12 eV. A shell may have gaps between its marks, so its centre is a mean and needn't be a level. Weight in a distant band can pull a mark far out, and the centre too.", "The U lowers the filled states of the shell that it acts on and raises the empty ones, so these figures depend on its size.", "The shares of the highest filled and the lowest empty state are means over any states that are degenerate with them. Those within 0.3 eV can differ, since a flatter band nearby can outweigh that state.", "The rest of the states lies in shells that aren't named, such as most elements' outer s, or in no orbital, as between the atoms. Most metals' empty p shells aren't projected on, so their neighbours' counts and shares take in part of that weight.", "These states are calculated without spin–orbit coupling, which would split Se 4p.", "The remaining notes are on the crystal's structure and ground state.", "In our tests on oxides of divalent Mn or Ni, the gap in r²SCAN with a U was mostly too narrow, by up to 1.8 eV.", "r²SCAN+U can choose the wrong magnetic order, or give one to a crystal that really has none."], "structure": {"cell": {"a": 7.931, "b": 10.503, "c": 5.716, "beta": 118.3}, "sites": [["Ni", "4e", 0, 0.0765, 0.25], ["Se", "8f", 0.1516, 0.3556, 0.123], ["O", "4e", 0, 0.4233, 0.25], ["O", "8f", 0.1465, 0.067, 0.6629], ["O", "8f", 0.1898, 0.2065, 0.2348]], "relaxed_in": "r²SCAN+U (U = 2.4 eV on Ni)", "starting_structure": "a guess, made by putting other elements into another crystal's structure, and relaxing or resizing it with learned potentials"}, "values": {"filled_shells": {"Ni 3d": {"electrons_per_atom": 8.2, "centre_eV": -2.58, "lower_mark_eV": -5.1, "upper_mark_eV": -1.0}, "Se 4p": {"electrons_per_atom": 2.0, "centre_eV": -5.07, "lower_mark_eV": -7.1, "upper_mark_eV": -1.4}, "O 2p": {"electrons_per_atom": 4.8, "centre_eV": -3.11, "lower_mark_eV": -6.5, "upper_mark_eV": -0.8}}, "shares_within_0.3_eV_of_the_valence_band_top_percent": {"O 2p": 69, "Se 4p": 11, "Ni 3d": 9, "the rest": 12}, "shares_within_0.3_eV_of_the_conduction_band_bottom_percent": {"Se 4p": 43, "Ni 3d": 25, "O 2p": 18, "the rest": 14}, "shares_of_the_highest_filled_state_percent": {"O 2p": 70, "Se 4p": 11, "Ni 3d": 6, "the rest": 13}, "shares_of_the_lowest_empty_state_percent": {"Se 4p": 45, "Ni 3d": 21, "O 2p": 19, "the rest": 16}}, "ground_state": {"method": "r²SCAN+U", "program": "our DFT code", "energy_above_hull_meV_per_atom": 0, "magnetic_order": "antiferromagnetic"}, "run_times": {"this_property": ["Our DFT code, r²SCAN+U single point with density of states (32 atoms, 60 k-points, 480-point k-mesh for the density of states, spin-polarised): 14 min on 16 vCPUs (AMD EPYC)."]}}